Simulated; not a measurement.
{"formula": "CaAg2Zn10", "space_group": "Fmmm", "property": "electric field gradients and quadrupole couplings", "method": {"name": "r²SCAN", "program": "dft", "known_error": "In our tests on 74 crystals, 83 quadrupole couplings of various elements lay typically 10% from the measured ones, and within 25% four times in five, though small ones can be far off."}, "notes": ["The gradients are for atoms at rest. Vzz is the tensor's principal value of largest size. A coupling is the size of eQVzz/h, for the isotope's tabulated quadrupole moment Q (Stone, IAEA, INDC(NDS)-0833, 2021). A site's number counts its element's sites in the structure's order."], "caution": "Some of these results are doubtful; see the notes after them.", "values": {"sites": {"Ca": {"Vzz_1e21_V_per_m2": -0.67, "asymmetry": 0.79, "isotope": "43Ca", "quadrupole_coupling_size_MHz": 0.657, "highest_NQR_line_MHz": 0.131}, "Ag": {"Vzz_1e21_V_per_m2": -4.9, "asymmetry": 0.29}, "Zn1": {"Vzz_1e21_V_per_m2": -1.45, "asymmetry": 0.77, "Vzz_axis": "at 37° to its shortest bond (to Zn)", "isotope": "67Zn", "quadrupole_coupling_size_MHz": 4.28, "highest_NQR_line_MHz": 1.18}, "Zn2": {"Vzz_1e21_V_per_m2": -2.59, "asymmetry": 0.67, "Vzz_axis": "at 33° to its shortest bond (to Zn)", "isotope": "67Zn", "quadrupole_coupling_size_MHz": 7.64, "highest_NQR_line_MHz": 2.13}, "Zn3": {"Vzz_1e21_V_per_m2": 2.88, "asymmetry": 0.15, "Vzz_axis": "along a", "isotope": "67Zn", "quadrupole_coupling_size_MHz": 8.48, "highest_NQR_line_MHz": 2.53}}}, "structure": {"cell": {"a": 5.347, "b": 12.555, "c": 12.553}, "sites": [["Ca", "4a", 0, 0, 0], ["Ag", "8e", 0.25, 0.25, 0], ["Zn", "8d", 0.25, 0, 0.25], ["Zn", "16m", 0, 0.1074, 0.3874], ["Zn", "16m", 0, 0.1759, 0.1804]], "relaxed_in": "r²SCAN", "starting_structure": "a calculated one from the Alexandria database"}, "ground_state": {"method": "r²SCAN", "program": "dft", "energy_above_hull_meV_per_atom": 72, "magnetic_order": "none"}, "notes_on_the_results": {"notes": ["At Zn2, a coarser mesh of k-points changes the gradient by 6%.", "At Ca and Ag, a coarser mesh of k-points may change the gradient by up to a quarter, or by 0.04 × 10²¹ V/m² where it is small."]}, "run_times": {"this_property": ["r²SCAN single point with electric field gradients, 2 runs (13 atoms): 28 s (864 k-points) and 30 s (500 k-points) on 16 vCPUs (Intel Xeon)."]}}